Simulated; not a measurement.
{"material": "amorphous Zr₃₅Te₆₅ oxide", "nominal_atomic_percent": {"O": 66.67, "Te": 21.67, "Zr": 11.67}, "how_its_cells_were_made": "The learned potential PET-MAD-S 1.6 cooled 6 melts of about 102 atoms (starting temperature 3300 to 4200 K) at 72 to 93 K/ps, with its pressure corrected to DFT's, to 45% of their starting temperature, and then to 300 K in a few ps. VASP, in r²SCAN+rVV10 without spin, then relaxed each glass's atoms and volume at 0 K. Springs kept the hot anions from pairing. So fast a quench leaves more disorder than a real glass has, and the composition may really crystallise or unmix.", "cell": "Number 1 of 6. One cell's values scatter about the glass's.", "atoms_in_the_cell": {"O": 68, "Te": 22, "Zr": 12}, "structure": {"method": "A learned potential's quench, last relaxed in r²SCAN+rVV10 by our DFT code.", "cubic_cell_side_angstrom": 11.417, "positions_angstrom": {"O": [[3.91, 8.23, 8.06], [9.14, 3.13, 10.36], [11.09, 5.68, 9.93], [4.26, 8.32, 5.18], [10.82, 9.98, 4.71], [10.55, 10.35, 1.05], [10.67, 7.14, 5.39], [1.75, 7.08, 4.73], [8.21, 7.55, 10.62], [8.53, 5.59, 3.73], [5.98, 0.33, 2.43], [6.38, 9.03, 2.84], [5.2, 10.74, 7.27], [1.56, 7.23, 0.89], [6.76, 6.44, 1.37], [2.91, 9.1, 11.15], [7.08, 2.38, 0.7], [2.72, 10.49, 1.86], [3.23, 1.77, 2.41], [0.26, 0.78, 6.47], [5.15, 9.93, 10.07], [2.23, 11.41, 4.38], [7.78, 2.41, 3.66], [2.77, 5.06, 2.56], [10.71, 8.04, 0.16], [4.43, 3.77, 5.48], [9.46, 9.77, 9.79], [9.28, 5.51, 0.8], [0.78, 8.84, 2.75], [2.38, 2.12, 6.0], [10.81, 4.45, 4.9], [9.52, 2.8, 7.38], [1.19, 7.78, 7.49], [5.97, 6.34, 4.38], [2.04, 4.45, 5.34], [2.05, 5.15, 11.22], [0.77, 9.44, 9.81], [0.43, 2.9, 9.84], [0.69, 3.83, 7.28], [11.05, 9.96, 7.57], [7.21, 4.02, 6.11], [1.27, 0.06, 11.34], [7.03, 10.76, 4.87], [3.02, 3.47, 9.44], [6.24, 7.33, 6.98], [5.31, 6.99, 10.05], [10.23, 1.43, 4.39], [4.97, 4.32, 8.0], [8.5, 8.03, 4.74], [2.57, 5.73, 7.64], [3.54, 7.71, 2.58], [5.18, 3.17, 3.13], [8.46, 4.93, 8.53], [8.99, 8.29, 7.42], [4.38, 0.5, 0.0], [0.17, 3.96, 0.96], [6.9, 0.4, 8.88], [4.17, 1.7, 7.59], [9.59, 1.87, 1.6], [7.07, 1.45, 6.39], [2.82, 11.32, 8.98], [5.51, 2.36, 9.9], [4.24, 3.56, 0.47], [1.26, 2.53, 3.7], [9.03, 8.23, 2.23], [10.54, 5.84, 7.35], [11.01, 6.21, 2.72], [4.72, 1.08, 4.99]], "Te": [[2.56, 8.58, 3.99], [7.05, 11.1, 7.08], [2.42, 7.25, 8.79], [10.47, 8.53, 8.77], [3.39, 0.49, 6.22], [4.89, 6.65, 5.86], [4.3, 10.04, 0.54], [10.28, 11.02, 6.15], [8.61, 1.67, 11.3], [9.15, 9.19, 0.38], [1.03, 11.35, 9.5], [7.69, 5.86, 11.26], [8.95, 6.76, 6.26], [5.57, 10.46, 3.75], [8.86, 1.0, 3.18], [1.7, 0.71, 2.76], [10.0, 4.64, 3.14], [3.21, 6.28, 1.2], [5.73, 8.34, 8.9], [1.59, 3.24, 11.27], [4.76, 4.09, 9.96], [7.72, 3.33, 7.8]], "Zr": [[10.48, 8.17, 3.64], [4.87, 0.55, 9.25], [0.81, 5.9, 6.18], [3.15, 3.54, 3.82], [1.01, 9.41, 0.72], [0.35, 2.69, 5.58], [5.16, 2.08, 1.4], [6.13, 2.72, 4.96], [3.19, 3.69, 7.22], [11.34, 5.95, 0.42], [7.3, 7.26, 3.16], [10.55, 4.19, 8.7]]}}, "density": {"method": "The volume that VASP's r²SCAN+rVV10 gave after the learned potential's quench.", "known_error": "It was 4% from the measured density (root mean square) in 45 oxide glasses and dense films.", "g_per_cm3": 5.57}, "thermal_conductivity": {"method": "Calculated by the harmonic theory of Allen and Feldman, in r²SCAN+rVV10 without spin, by our plane-wave PAW DFT code. That relaxed the cell's atoms again at its volume, to 0.003 eV/Å, and found its force constants by perturbation theory, at 500 eV and Γ. They were interpolated to 4×4×4 wavevectors, with the long-ranged forces of the Born charges. A mode's diffusivity sums its couplings to the others by the heat flux, and we gave that sum's delta function a Gaussian's standard deviation of 0.96 meV, which is four spacings of the lower half of the modes. The modes have Bose–Einstein statistics, and the structure is frozen at every temperature. Anharmonicity, the long free paths of sound waves, any electrons' heat and a film's interfaces are left out.", "known_error": "It usually reads low, and it failed its check on films. For about 55 bulk oxide glasses at room temperature, it gave a median 0.8 of the measured value, and 0.65 to 1.1 for eight in ten. About a quarter of those were measured as diffusivities, which we multiplied by our own heat capacities. For 19 oxide and nitride films the median was 0.8 too, but that range was 0.5 to 1.6, and it predicted the changes between one laboratory's films no better than assuming none. In–Zn and In–Ga–Zn oxides read 0.45 to 0.75, and no oxide of Hf or Zr could be checked. Other temperatures are nearly unchecked, and the cold values can be much lower still, as Si₃N₄'s was at 100 K.", "at_300_k_w_per_m_k": 0.601, "along_x_y_and_z_at_300_k_w_per_m_k": [0.539, 0.538, 0.727], "by_temperature_w_per_m_k": {"100 K": 0.318, "150 K": 0.427, "200 K": 0.505, "250 K": 0.561, "300 K": 0.601, "400 K": 0.652, "500 K": 0.681, "600 K": 0.698}}, "dielectric_response": {"method": "Perturbation theory in r²SCAN+rVV10 by our DFT code, on a shifted 2×2×2 mesh, with the ions' part from the harmonic modes at Γ. One soft mode can dominate that part in a cell.", "known_error": "These weren't themselves checked against measurements. In 356 oxide cells both constants were a median 2% above those of a method in VASP, whose static constant erred by about 25% against measured oxides. That one was 1.6 to 1.8 times too high for five of nine films with much La or Zr, and only 0.4 to 0.6 of the four highest measured constants, those of Nb₂O₅, SrTa₂O₆, LaLuO₃ and a bismuth borate.", "electronic_dielectric_constant": 4.58, "static_dielectric_constant": 19.6, "mean_born_charges_e": {"O": -2.29, "Te": 4.14, "Zr": 5.36}}, "run_times": ["r²SCAN+rVV10 relaxation, perturbation theory with a field and Allen–Feldman sums in our DFT code (102 atoms): 840 s on 16 vCPUs (AMD EPYC)."]}